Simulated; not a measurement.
{"formula": "K2Na2Gd4Nb2O13", "space_group": "C2/c", "property": "electronic permittivity and Born charges", "method": {"name": "HSE06 perturbation theory, with the ions held, on the structure from r²SCAN, in its magnetic order", "program": "dft", "known_error": "In our tests of HSE06 on 15 magnetic insulators, beside four in which it gave no value or didn't finish, the electronic permittivity was typically 6% from the measured one, and no crystal's mean error was much over 10%, except in two compounds of Eu, whose values were 20 and 51% too high."}, "notes": ["The indices and the reflectance, at normal incidence, hold well below the gap and above the vibrations, and the polarisability is by Clausius and Mossotti's relation. A single permittivity is a mean over directions, and the single index and the reflectance follow from the mean electronic permittivity. The principal indices are listed lowest first, and the birefringence is their spread.", "Tensors have x along a and y in the plane of a and b, and a Born tensor is that of the atom at its site's listed position, with a row for each direction of the field. An element's sites are numbered in the structure's order.", "The structure's stability wasn't tested in HSE06.", "The remaining notes are on the crystal's structure and ground state.", "In a wide-gap oxide of Ti, V, Nb, Ta, Mo or W, the gap in r²SCAN is typically 0 to 15% below the measured edge of absorption, by our tests.", "r²SCAN can choose the wrong magnetic order, or give one to a crystal that really has none."], "caution": "The crystal's structure or ground state is in some doubt; see the notes after the results.", "values": {"electronic_permittivity": 3.38, "refractive_index": 1.84, "principal_refractive_indices": [1.816, 1.847, 1.852], "birefringence": 0.036, "reflectance_below_the_gap": 0.087, "electronic_polarisability_Å3_per_formula_unit": 35.7, "electronic_permittivity_tensor": [[3.32, 0, -0.04], [0, 3.43, 0], [-0.04, 0, 3.39]], "born_charges_e": [{"site": "K", "mean": 1.23, "tensor": [[1.34, 0.01, 0.07], [0.04, 1.16, 0], [0.06, 0.01, 1.19]]}, {"site": "Na", "mean": 1.22, "tensor": [[1.21, 0, -0.02], [0.03, 1.24, 0], [-0.01, -0.03, 1.21]]}, {"site": "Gd1", "mean": 3.71, "tensor": [[3.06, 0.36, 0.29], [0.27, 4.73, -0.17], [0.34, -0.2, 3.33]]}, {"site": "Gd2", "mean": 3.65, "tensor": [[3.81, -0.09, -0.66], [-0.17, 3.01, -0.25], [-0.55, -0.29, 4.14]]}, {"site": "Nb", "mean": 4.5, "tensor": [[4.22, 0.15, -0.21], [0.05, 4.73, -0.46], [-0.4, -0.51, 4.56]]}, {"site": "O1", "mean": -2.42, "tensor": [[-2.48, 0, 0.32], [0, -2.07, 0], [0.36, 0, -2.71]]}, {"site": "O2", "mean": -2.41, "tensor": [[-2.19, 0.17, -0.05], [0.16, -2.73, 0.04], [-0.12, 0.1, -2.31]]}, {"site": "O3", "mean": -2.17, "tensor": [[-2.31, 0.43, 0.63], [0.59, -2.41, 0.35], [0.83, 0.35, -1.79]]}, {"site": "O4", "mean": -2.14, "tensor": [[-1.4, 0.1, 0.19], [0.28, -2.43, 0.5], [-0.07, 0.41, -2.58]]}, {"site": "O5", "mean": -2.26, "tensor": [[-1.6, 0.13, 0.19], [0.31, -2.6, 0.56], [0, 0.41, -2.57]]}, {"site": "O6", "mean": -2.21, "tensor": [[-2.07, 0.38, 0.46], [0.5, -2.47, -0.18], [0.68, -0.41, -2.09]]}, {"site": "O7", "mean": -1.92, "tensor": [[-2.82, -0.25, -1.04], [-0.18, -1.18, -0.02], [-0.94, -0.04, -1.74]]}]}, "structure": {"cell": {"a": 24.022, "b": 5.632, "c": 11.151, "beta": 116.38}, "sites": [["K", "8f", 0.2492, 0.0543, 0.1329], ["Na", "8f", 0.1587, 0.4612, 0.5225], ["Gd", "8f", 0.0623, 0.4632, 0.6717], ["Gd", "8f", 0.0626, 0.0463, 0.9496], ["Nb", "8f", 0.1506, 0.0348, 0.2824], ["O", "4e", 0, 0.7424, 0.25], ["O", "8f", 0.0009, 0.2513, 0.4764], ["O", "8f", 0.0999, 0.2311, 0.3396], ["O", "8f", 0.1298, 0.1905, 0.6373], ["O", "8f", 0.1314, 0.2754, 0.1395], ["O", "8f", 0.1345, 0.2265, 0.877], ["O", "8f", 0.2353, 0.0653, 0.376]], "relaxed_in": "r²SCAN", "starting_structure": "a measured one from the Crystallography Open Database"}, "ground_state": {"method": "r²SCAN", "program": "dft", "energy_above_hull_meV_per_atom": 0, "magnetic_order": "antiferromagnetic", "kind_of_order_is_decided_in_this_method": false}, "notes_on_the_results": {"notes": ["The remaining notes are on the crystal's structure and ground state.", "The magnetic order is undecided, since the lowest states are too close to rank with confidence."]}, "run_times": {"this_property": ["HSE06 single point (46 atoms, 6 k-points, spin-polarised): 2.4 min on 16 vCPUs (Intel Xeon).", "HSE06 DFPT permittivity and Born charges with their ground state (46 atoms, 6 k-points, further k-points of its own for the field's response, spin-polarised): 18 min on 32 vCPUs (Intel Xeon).", "Together these used 10 vCPU-hours."]}}